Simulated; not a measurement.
{"formula": "SrAl4O7", "space_group": "Pmn2_1", "property": "band gap", "method": {"name": "HSE06, without phonons or spin–orbit coupling, but for the values that name the coupling", "program": "dft"}, "notes": ["Coordinates of k are in the reciprocal axes of the conventional cell."], "values": {"band_gap_eV": 5.77, "gap_type": "indirect", "valence_top_at": "zone-boundary point k = (0.5, 0.5, 0.5)", "conduction_bottom_at": "Γ", "least_direct_gap_eV": 5.92, "least_direct_gap_at": "Γ", "band_gap_with_spin_orbit_eV": 5.76}, "measured": ["Measured on SrAl4O7 (C2/c): optical gap 5.11 eV (powder, doped with 15% Dy3+, combustion synthesis, UV absorption)."], "structure": {"cell": {"a": 12.759, "b": 5.13, "c": 4.879}, "sites": [["Sr", "2a", 0, 0.1382, 0], ["Al", "4b", 0.1186, 0.6739, 0.4429], ["Al", "4b", 0.249, 0.1751, 0.4315], ["O", "2a", 0, 0.794, 0.327], ["O", "4b", 0.1312, 0.7431, 0.7907], ["O", "4b", 0.1349, 0.3459, 0.3608], ["O", "4b", 0.2235, 0.8589, 0.2882]], "relaxed_in": "r²SCAN", "starting_structure": "a calculated one from the Alexandria database"}, "ground_state": {"method": "r²SCAN", "program": "dft", "energy_above_hull_meV_per_atom": 81, "band_gap_eV": 4.79, "magnetic_order": "none"}, "notes_on_the_results": {"notes": ["The gap with spin–orbit coupling is HSE06's, less the 0.01 eV that the coupling takes from the gap in r²SCAN on this structure.", "The remaining notes are on the crystal's structure and ground state.", "Another structure of this formula, a measured one (COD 9007445) in space group C2/c, lies 68 meV per atom below the crystal."], "on_the_method": {"known_error": "In our tests on crystals other than halides to which it gave 4 to 6 eV, HSE06 missed 14 measured band gaps by 0.4 eV on average, nearly always too narrow, and 28 edges of absorption by as much, either way."}}, "run_times": {"this_property": ["HSE06 single point with band energies (24 atoms, 18 k-points, bands at 6 k-points): 25 s on 16 vCPUs (AMD EPYC).", "r²SCAN+SOC single point with band energies (24 atoms, 32 k-points, with a search for the band edges over many further k-points): 86 s on 16 vCPUs (AMD EPYC).", "Together these used 30 vCPU-minutes.", "Of these, the runs added for a study of the band edges with spin–orbit coupling (methods run: r²SCAN+SOC) used 23 vCPU-minutes.", "A calculation may also rest on runs that weren't added for it."]}}